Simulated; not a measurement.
{"formula": "V4Rh5In", "space_group": "P4/mmm", "property": "magnetic ordering temperature, exchange couplings and magnons", "method": {"name": "r²SCAN linear response, with a classical Monte Carlo", "program": "The DFT code and UppASD 6.0.2"}, "notes": ["The spins are turned slightly, with all the electrons free to relax, and the energy is mapped on E = −Σ J e·e over pairs of unit vectors, so a positive J favours parallel spins.", "The model leaves out anisotropy, which can hold a collinear order against a small gain.", "The Curie–Weiss temperature is much rougher than an ordering temperature, and can have the wrong sign where couplings compete.", "A coupling's neighbours are the number of such pairs that an atom of its first site has, on average.", "An element's sites are numbered as they come in the structure.", "The remaining notes are on the crystal's structure and ground state.", "r²SCAN can give a metal moments that are too large, or that the real one lacks, and can choose the wrong order."], "caution": "Some of these results are doubtful; see the notes after them.", "structure": {"cell": {"a": 2.815, "c": 17.939}, "sites": [["V", "2g", 0, 0, 0.0983], ["V", "2g", 0, 0, 0.2947], ["Rh", "1c", 0.5, 0.5, 0], ["Rh", "2h", 0.5, 0.5, 0.1948], ["Rh", "2h", 0.5, 0.5, 0.3859], ["In", "1b", 0, 0, 0.5]], "relaxed_in": "r²SCAN", "starting_structure": "a calculated one from the Alexandria database"}, "values": {"neel_temperature_K": null, "mean_field_temperature_K": null, "curie_weiss_temperature_K": 95, "model_keeps_the_order": false, "magnon_bandwidth_meV": null, "mean_spins_with_what_they_induce_μB": {"V1": 1.12, "V2": 1.08}, "chief_couplings": [{"pair": "V1–V1", "distance_Å": 2.81, "neighbours": 4, "spins": "parallel", "J_meV": 13.5}, {"pair": "V1–V1", "distance_Å": 3.53, "neighbours": 1, "spins": "opposed", "J_meV": -3.1}, {"pair": "V1–V1", "distance_Å": 3.98, "neighbours": 4, "spins": "parallel", "J_meV": -2.7}, {"pair": "V1–V1", "distance_Å": 5.63, "neighbours": 4, "spins": "parallel", "J_meV": -8.8}, {"pair": "V2–V2", "distance_Å": 2.81, "neighbours": 4, "spins": "parallel", "J_meV": 21.5}, {"pair": "V2–V2", "distance_Å": 3.98, "neighbours": 4, "spins": "parallel", "J_meV": -2.4}, {"pair": "V2–V2", "distance_Å": 5.63, "neighbours": 4, "spins": "parallel", "J_meV": -6.9}, {"pair": "V2–V2", "distance_Å": 8.44, "neighbours": 4, "spins": "parallel", "J_meV": -2.0}, {"pair": "V2–V2", "distance_Å": 9.69, "neighbours": 8, "spins": "opposed", "J_meV": -0.6}, {"pair": "V1–V2", "distance_Å": 3.52, "neighbours": 1, "spins": "opposed", "J_meV": -4.0}]}, "ground_state": {"method": "r²SCAN", "program": "dft", "energy_above_hull_meV_per_atom": 49, "magnetic_order": "antiferromagnetic", "kind_of_order_is_decided_in_this_method": false}, "notes_on_the_results": {"notes": ["In this calculation it is a metal.", "All of one atom's couplings add up to: V1 +25.4, V2 +58.3 meV. In such a sum each counts as positive where it favours this order. The model fades them out between 12 and 24 Å, and each sum is of the faded ones, though the chief couplings are given whole. In the model, parallel spins lie 8.3 meV per spin above this order, with the structure held.", "Cooled in UppASD, the model ends in a spiral or canted state, 8.0 meV per spin below this order. That gain is 27.7% of the cooled state's energy. In that state the V2–V2 pairs at 2.81 Å that are parallel in this order have a mean cosine of +0.35, and the V1–V1 pairs at 5.63 Å that are parallel in this order have a mean cosine of −0.80.", "In a classical Monte Carlo (UppASD) the cooled state orders at 98 K, against 243 K in mean field. Since that state isn't the collinear order that was calculated, neither of its temperatures is given as a value. Couplings from small turns may not hold so far from the calculated order, so they suggest only that turning some spins would lower it. Moments this small change their size as they turn, which the model leaves out, so the temperatures may be wrong by a factor of two or more.", "The response is on a k-mesh of 648 points, with a smearing of 0.1 eV.", "A metal's distant couplings converge slowly. In our test on 142 metals of up to 16 atoms, by the force theorem, a k-mesh 1.5 times as fine, with the couplings faded out by 36 Å, changed the mean-field temperature by a median 1%. It changed those stiffnesses and magnon speeds that we would give as values by a median 3%, and one in ten by over 14%, and it reversed the order's stability against small turns in 9 of the metals.", "The remaining notes are on the crystal's structure and ground state.", "The magnetic order is undecided, since the lowest states are too close to rank with confidence."]}, "run_times": {"this_property": ["r²SCAN single point (10 atoms, 98 k-points, spin-polarised, light settings): 14 s on 4 vCPUs (Intel Xeon).", "r²SCAN single point with exchange couplings (10 atoms, 648 k-points, spin-polarised): 17 min on 16 vCPUs (Intel Xeon).", "UppASD, classical Heisenberg Monte Carlo temperature scan with the model's ground state (4 spins and 3,263 couplings per cell, supercells of some thousands of spins): 16 min on 4 vCPUs (AMD EPYC).", "Together these used 5.6 vCPU-hours."]}}